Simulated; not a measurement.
{"series": "Core levels after a step on bare Cu(111): first a precursor of Mo dissociates at its bond to Cl; and in this step the fragment gives Cl to the face", "what_changes": "the rest of the precursor", "about": "These values are gathered from the members' own records, and the series may have further members that aren't given here. A pair of members is compared in the methods that have both. The methods disagree on it if two put it in opposite orders, each by more than any stated margin, and it's otherwise too close to tell if one is within that margin. Signs are counted likewise. A percentage is null where the mean size is within the margin. Agreement between methods doesn't show that they're right.", "quantities": [{"quantity": "Mo 3d5/2 binding energy from the Fermi level, in eV", "methods_and_checks": ["Plane-wave PAW DFT in VASP 6.6.1, as the difference of total energies with and without a core hole, corrected on a surface for the hole's periodic images. Each functional takes the same structure, which r²SCAN+rVV10 in our DFT code relaxed, mostly from a learned potential's proposal. Each element's binding energies are tied to one measured line, so the functionals' agreement on their size shows little, and it's their changes between members that test them. The runs have a frozen core, and on our test molecules r²SCAN's 2p shifts of Al, Si, P and S were on average 6 to 7% larger than all-electron PySCF's, by up to 0.6 eV, and some metals' were off by as large a share or more. A small shift whose initial- and final-state parts nearly cancel can be off by a larger one. A member with unlike atoms of an element gives the sort that its note names. Unless the quantity names an element, that atom can be of another element from one member to the next, as the one that binds comes first. Outside metals each face has its own zero, its vacuum level, so a change of binding energy between faces includes that of their potentials, and spectra wouldn't show it as it stands. Members can differ in their site and coverage, and their own records have the known errors."], "members": [{"member": "MoCl₅", "note": "3d5/2 of Mo in Cl3Mo, bonded to 3 Cl, and to 4 Cu of the surface; its own record has a doubt; its sort is unchecked against measurements", "r²SCAN": 227.89, "RPBE": 227.99, "PBEsol": 228.03}, {"member": "MoO₂Cl₂", "note": "3d5/2 of Mo in MoO2, bonded to 2 O, and to 3 Cu of the surface; its own record has a doubt; its sort is unchecked against measurements", "r²SCAN": 228.65, "RPBE": 228.51, "PBEsol": 228.49}], "agreement": {"margin": 0.1, "all methods": {"on_each_member's_sign": {"agree": 2, "disagree": 0}, "on_each_pair's_order": {"agree": 1, "disagree": 0}}, "RPBE against r²SCAN": {"on_each_member's_sign": {"agree": 2, "disagree": 0}, "on_each_pair's_order": {"agree": 1, "disagree": 0}, "mean_difference": -0.02, "mean_absolute_difference_as_percent_of_the_mean_size": 0.1, "mean_absolute_difference_in_changes_between_members_as_percent_of_their_mean_size": 31.6}, "PBEsol against r²SCAN": {"on_each_member's_sign": {"agree": 2, "disagree": 0}, "on_each_pair's_order": {"agree": 1, "disagree": 0}, "mean_difference": -0.01, "mean_absolute_difference_as_percent_of_the_mean_size": 0.1, "mean_absolute_difference_in_changes_between_members_as_percent_of_their_mean_size": 39.5}}}, {"quantity": "Cl 2p3/2 binding energy from the Fermi level, in eV", "methods_and_checks": ["Plane-wave PAW DFT in VASP 6.6.1, as the difference of total energies with and without a core hole, corrected on a surface for the hole's periodic images. Each functional takes the same structure, which r²SCAN+rVV10 in our DFT code relaxed, mostly from a learned potential's proposal. Each element's binding energies are tied to one measured line, so the functionals' agreement on their size shows little, and it's their changes between members that test them. The runs have a frozen core, and on our test molecules r²SCAN's 2p shifts of Al, Si, P and S were on average 6 to 7% larger than all-electron PySCF's, by up to 0.6 eV, and some metals' were off by as large a share or more. A small shift whose initial- and final-state parts nearly cancel can be off by a larger one. A member with unlike atoms of an element gives the sort that its note names. Unless the quantity names an element, that atom can be of another element from one member to the next, as the one that binds comes first. Outside metals each face has its own zero, its vacuum level, so a change of binding energy between faces includes that of their potentials, and spectra wouldn't show it as it stands. Members can differ in their site and coverage, and their own records have the known errors."], "members": [{"member": "MoCl₅", "note": "2p3/2 of Cl, bonded to 3 Cu of the surface; its sort is unchecked against measurements", "r²SCAN": 198.29, "RPBE": 198.35, "PBEsol": 198.37}, {"member": "MoO₂Cl₂", "note": "2p3/2 of Cl, bonded to 3 Cu of the surface; its sort is unchecked against measurements", "r²SCAN": 198.21, "RPBE": 198.29, "PBEsol": 198.3}], "agreement": {"margin": 0.1, "all methods": {"on_each_member's_sign": {"agree": 2, "disagree": 0}, "on_each_pair's_order": {"agree": 0, "disagree": 0, "too_close_to_tell": 1}}, "RPBE against r²SCAN": {"on_each_member's_sign": {"agree": 2, "disagree": 0}, "on_each_pair's_order": {"agree": 0, "disagree": 0, "too_close_to_tell": 1}, "mean_difference": 0.07, "mean_absolute_difference_as_percent_of_the_mean_size": 0.0, "mean_absolute_difference_in_changes_between_members_as_percent_of_their_mean_size": null}, "PBEsol against r²SCAN": {"on_each_member's_sign": {"agree": 2, "disagree": 0}, "on_each_pair's_order": {"agree": 0, "disagree": 0, "too_close_to_tell": 1}, "mean_difference": 0.085, "mean_absolute_difference_as_percent_of_the_mean_size": 0.0, "mean_absolute_difference_in_changes_between_members_as_percent_of_their_mean_size": null}}}, {"quantity": "shift from the substrate's own line, of a surface atom that the species has changed, in eV", "methods_and_checks": ["Plane-wave PAW DFT in VASP 6.6.1, as the difference of total energies with and without a core hole, corrected on a surface for the hole's periodic images. Each functional takes the same structure, which r²SCAN+rVV10 in our DFT code relaxed, mostly from a learned potential's proposal. Each element's binding energies are tied to one measured line, so the functionals' agreement on their size shows little, and it's their changes between members that test them. The runs have a frozen core, and on our test molecules r²SCAN's 2p shifts of Al, Si, P and S were on average 6 to 7% larger than all-electron PySCF's, by up to 0.6 eV, and some metals' were off by as large a share or more. A small shift whose initial- and final-state parts nearly cancel can be off by a larger one. A member with unlike atoms of an element gives the sort that its note names. Unless the quantity names an element, that atom can be of another element from one member to the next, as the one that binds comes first. Outside metals each face has its own zero, its vacuum level, so a change of binding energy between faces includes that of their potentials, and spectra wouldn't show it as it stands. Members can differ in their site and coverage, and their own records have the known errors."], "members": [{"member": "MoCl₅", "note": "2p3/2 of surface Cu bonded to 9 Cu, and to Cl of the species; its sort is unchecked against measurements", "r²SCAN": -0.18, "RPBE": -0.2, "PBEsol": -0.19}, {"member": "MoO₂Cl₂", "note": "2p3/2 of surface Cu bonded to 9 Cu, and to O of the species; its sort is unchecked against measurements", "r²SCAN": -0.33, "RPBE": -0.33, "PBEsol": -0.32}], "agreement": {"margin": 0.1, "all methods": {"on_each_member's_sign": {"agree": 2, "disagree": 0}, "on_each_pair's_order": {"agree": 1, "disagree": 0}}, "RPBE against r²SCAN": {"on_each_member's_sign": {"agree": 2, "disagree": 0}, "on_each_pair's_order": {"agree": 1, "disagree": 0}, "mean_difference": -0.01, "mean_absolute_difference_as_percent_of_the_mean_size": 3.9, "mean_absolute_difference_in_changes_between_members_as_percent_of_their_mean_size": 13.3}, "PBEsol against r²SCAN": {"on_each_member's_sign": {"agree": 2, "disagree": 0}, "on_each_pair's_order": {"agree": 1, "disagree": 0}, "mean_difference": 0.0, "mean_absolute_difference_as_percent_of_the_mean_size": 3.9, "mean_absolute_difference_in_changes_between_members_as_percent_of_their_mean_size": 13.3}}}]}